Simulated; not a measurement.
{"material": "amorphous Hf₀.₇Nd₀.₃O₁.₃₅N₀.₃₄ on 4H-SiC", "family": "amorphous insulators on GaN and silicon carbide", "design": {"channel": "4H-SiC", "host": "Hf", "guest": "Nd", "share": 0.3, "nitrogen": 0.2}, "what": "one periodic stack of amorphous Hf₀.₇Nd₀.₃O₁.₃₅N₀.₃₄ and 4H-SiC(0001), with two interfaces", "formula": "Hf24Nd10C120H24N14O54Si120", "method": "Quenched from the melt with the learned potential PET-MAD, and partly relaxed in r²SCAN (our DFT code) with the channel's inner planes held. The barriers use this stack's line-up, HSE06 edges for the channel, and dielectric-dependent PBE0 edges for the vibrating glass. The channel is two mirrored halves, whose backs are capped with hydrogen and face each other across a gap.", "check_against_measurements": {"summary": "Barriers for holes were compared with 18 photoemission values from three groups, mostly of simple oxides on GaN. A change of insulator within one group's values was 0.63 eV off, against 1.03 eV for predicting no change, but among the metal oxides alone it was hardly better than predicting no change. Barriers for electrons failed the same check (1.6 eV off, no better than no change), and oxynitrides, the interface's own dipole and the other properties are unchecked.", "properties": {"barrier for holes": {"bar": "missed, with an error in a change of 0.63 eV, where 0.5 was allowed and predicting no change gives 1.03", "least_change_taken_as_resolved": "0.65 eV"}}, "failed": {"barrier for electrons": "an error in a change of 1.63 eV, against a bar of 0.50 and 1.60 for predicting no change"}}, "known_limit": "Against 12 measured cases on GaN and SiC, ten of this method's conduction edges were within about 0.8 eV, as often high as low. MgO's was about 3 eV too low, and that of an oxide of Al and Ti 1.5 eV too high. So a change in the barrier for electrons between insulators was no better than predicting none. Where our DFT code holds a lanthanide's 4f shell in the core, it uses pslibrary's PAW files with an added f projector. That projector was set by agreement with VASP, so a repeat in VASP isn't wholly independent.", "caveats": ["The learned potential treated Nd as La. DFT has Nd with its 4f shell in the core, so the edges leave out any 4f levels.", "By our own rule, a cell is partly crystallised if its cations' strongest Bragg peak is over half a perfect crystal's. Glassy ones have 0.15 to 0.4 of it, and some lie between.", "The hybrid's gaps of these glasses can miss those of real films by about 2 eV either way. Silica's is 9.9 eV against a measured 8.9 (Afanas'ev and Stesmans, 2000), and MgO's barriers on GaN are 2.3 eV for holes and 0.1 for electrons, against a measured 1.2 and 2.8 (Supardan and colleagues, 2019)."], "against_photoemission": "This very pair wasn't compared. In the check's HfO₂ on 4H-SiC, the insulator's conduction edge over the channel's valence edge is 0.23 eV above one group's measured value, and the barrier for holes is 0.57 eV above one group's measured value. Nitrogen moves the valence edge, and this design may miss by another amount.", "quench_ps": 13.8, "partly_crystallised": false, "strongest_bragg_peak_of_the_cations": 0.289, "barriers_ev": {"electrons": 0.376, "holes": 1.12}, "r2scan_gap_at_one_k_point_ev": 1.019, "largest_force_left_ev_angstrom": 0.148, "structure_from_learned_potential": {"lattice_angstrom": [[9.228, 5.328, 0.0], [-9.228, 5.328, 0.0], [0.0, 0.0, 44.032]], "sites_fractional": [["Si", 0.0041, 0.5132, 0.6234], ["Si", 0.1795, 0.8434, 0.6213], ["Si", 0.0024, 0.0075, 0.6224], ["Si", 0.1697, 0.3414, 0.6229], ["Si", 0.3335, 0.6704, 0.6223], ["Si", 0.3375, 0.175, 0.6232], ["Si", 0.5035, 0.5086, 0.6253], ["Si", 0.6683, 0.8433, 0.623], ["Si", 0.504, 0.0088, 0.6179], ["Si", 0.6695, 0.3398, 0.6253], ["Si", 0.8307, 0.6733, 0.6233], ["Si", 0.8415, 0.178, 0.6213], ["C", 0.1706, 0.6736, 0.6072], ["C", 0.3386, 0.0116, 0.6065], ["C", 0.1692, 0.1731, 0.6085], ["C", 0.3366, 0.505, 0.6085], ["C", 0.5003, 0.8378, 0.6077], ["C", 0.5039, 0.341, 0.6097], ["C", 0.6671, 0.6745, 0.6084], ["C", 0.8365, 0.0069, 0.6077], ["C", 0.6727, 0.1759, 0.6081], ["C", 0.8336, 0.5067, 0.6092], ["C", 0.0043, 0.839, 0.6097], ["C", 0.0058, 0.345, 0.608], ["Si", 0.167, 0.6671, 0.565], ["Si", 0.3342, 0.002, 0.5643], ["Si", 0.1672, 0.168, 0.5655], ["Si", 0.334, 0.5006, 0.5657], ["Si", 0.4999, 0.8336, 0.5649], ["Si", 0.5009, 0.3352, 0.5663], ["Si", 0.6663, 0.6675, 0.5657], ["Si", 0.8339, 0.0008, 0.5652], ["Si", 0.6674, 0.1684, 0.5651], ["Si", 0.8329, 0.5009, 0.566], ["Si", 0.0003, 0.8339, 0.5658], ["Si", 0.0014, 0.3358, 0.5654], ["C", 0.1667, 0.5, 0.551], ["C", 0.3333, 0.8333, 0.551], ["C", 0.1667, 1.0, 0.551], ["C", 0.3333, 0.3333, 0.551], ["C", 0.5, 0.6667, 0.551], ["C", 0.5, 0.1667, 0.551], ["C", 0.6667, 0.5, 0.551], ["C", 0.8333, 0.8333, 0.551], ["C", 0.6667, 1.0, 0.551], ["C", 0.8333, 0.3333, 0.551], ["C", 0.0, 0.6667, 0.551], ["C", 0.0, 0.1667, 0.551], ["Si", 0.1667, 0.5, 0.508], ["Si", 0.3333, 0.8333, 0.508], ["Si", 0.1667, 1.0, 0.508], ["Si", 0.3333, 0.3333, 0.508], ["Si", 0.5, 0.6667, 0.508], ["Si", 0.5, 0.1667, 0.508], ["Si", 0.6667, 0.5, 0.508], ["Si", 0.8333, 0.8333, 0.508], ["Si", 0.6667, 1.0, 0.508], ["Si", 0.8333, 0.3333, 0.508], ["Si", 0.0, 0.6667, 0.508], ["Si", 0.0, 0.1667, 0.508], ["C", 0.1667, 0.6667, 0.4937], ["C", 0.3333, 0.0, 0.4937], ["C", 0.1667, 0.1667, 0.4937], ["C", 0.3333, 0.5, 0.4937], ["C", 0.5, 0.8333, 0.4937], ["C", 0.5, 0.3333, 0.4937], ["C", 0.6667, 0.6667, 0.4937], ["C", 0.8333, 0.0, 0.4937], ["C", 0.6667, 0.1667, 0.4937], ["C", 0.8333, 0.5, 0.4937], ["C", 0.0, 0.8333, 0.4937], ["C", 0.0, 0.3333, 0.4937], ["Si", 0.1667, 0.6667, 0.4508], ["Si", 0.3333, 0.0, 0.4508], ["Si", 0.1667, 0.1667, 0.4508], ["Si", 0.3333, 0.5, 0.4508], ["Si", 0.5, 0.8333, 0.4508], ["Si", 0.5, 0.3333, 0.4508], ["Si", 0.6667, 0.6667, 0.4508], ["Si", 0.8333, 0.0, 0.4508], ["Si", 0.6667, 0.1667, 0.4508], ["Si", 0.8333, 0.5, 0.4508], ["Si", 0.0, 0.8333, 0.4508], ["Si", 0.0, 0.3333, 0.4508], ["C", 1.0, 0.5, 0.4367], ["C", 0.1667, 0.8333, 0.4367], ["C", 0.0, 0.0, 0.4367], ["C", 0.1667, 0.3333, 0.4367], ["C", 0.3333, 0.6667, 0.4367], ["C", 0.3333, 0.1667, 0.4367], ["C", 0.5, 0.5, 0.4367], ["C", 0.6667, 0.8333, 0.4367], ["C", 0.5, 1.0, 0.4367], ["C", 0.6667, 0.3333, 0.4367], ["C", 0.8333, 0.6667, 0.4367], ["C", 0.8333, 0.1667, 0.4367], ["Si", 1.0, 0.5, 0.3936], ["Si", 0.1667, 0.8333, 0.3936], ["Si", 0.0, 0.0, 0.3936], ["Si", 0.1667, 0.3333, 0.3936], ["Si", 0.3333, 0.6667, 0.3936], ["Si", 0.3333, 0.1667, 0.3936], ["Si", 0.5, 0.5, 0.3936], ["Si", 0.6667, 0.8333, 0.3936], ["Si", 0.5, 1.0, 0.3936], ["Si", 0.6667, 0.3333, 0.3936], ["Si", 0.8333, 0.6667, 0.3936], ["Si", 0.8333, 0.1667, 0.3936], ["C", 0.1667, 0.6667, 0.3793], ["C", 0.3333, 0.0, 0.3793], ["C", 0.1667, 0.1667, 0.3793], ["C", 0.3333, 0.5, 0.3793], ["C", 0.5, 0.8333, 0.3793], ["C", 0.5, 0.3333, 0.3793], ["C", 0.6667, 0.6667, 0.3793], ["C", 0.8333, 0.0, 0.3793], ["C", 0.6667, 0.1667, 0.3793], ["C", 0.8333, 0.5, 0.3793], ["C", 0.0, 0.8333, 0.3793], ["C", 0.0, 0.3333, 0.3793], ["H", 0.1667, 0.6667, 0.355], ["H", 0.3333, 0.0, 0.355], ["H", 0.1667, 0.1667, 0.355], ["H", 0.3333, 0.5, 0.355], ["H", 0.5, 0.8333, 0.355], ["H", 0.5, 0.3333, 0.355], ["H", 0.6667, 0.6667, 0.355], ["H", 0.8333, 0.0, 0.355], ["H", 0.6667, 0.1667, 0.355], ["H", 0.8333, 0.5, 0.355], ["H", 0.0, 0.8333, 0.355], ["H", 0.0, 0.3333, 0.355], ["Si", 0.999, 0.5001, 0.9994], ["Si", 0.1681, 0.8339, 0.9997], ["Si", 0.9972, 0.9994, 0.999], ["Si", 0.1659, 0.3352, 0.999], ["Si", 0.3298, 0.6639, 0.0002], ["Si", 0.3332, 0.1644, 0.9999], ["Si", 0.4966, 0.4923, 0.0005], ["Si", 0.6618, 0.8278, 0.001], ["Si", 0.4958, 0.9987, 0.0], ["Si", 0.6646, 0.3302, 0.0013], ["Si", 0.8312, 0.6622, 0.9985], ["Si", 0.8319, 0.1634, 0.9998], ["C", 0.165, 0.6657, 0.0141], ["C", 0.3312, 0.998, 0.0146], ["C", 0.1649, 0.1667, 0.0132], ["C", 0.3323, 0.4989, 0.0143], ["C", 0.4966, 0.8314, 0.0139], ["C", 0.4988, 0.3296, 0.0152], ["C", 0.6657, 0.6624, 0.0139], ["C", 0.83, 0.9964, 0.0139], ["C", 0.6654, 0.1637, 0.0143], ["C", 0.8325, 0.4986, 0.0138], ["C", 0.9979, 0.8312, 0.0127], ["C", 0.9982, 0.3325, 0.0134], ["Si", 0.1664, 0.6665, 0.0571], ["Si", 0.3329, 0.9996, 0.0573], ["Si", 0.1663, 0.1669, 0.0566], ["Si", 0.3329, 0.4996, 0.0572], ["Si", 0.4992, 0.833, 0.0572], ["Si", 0.4996, 0.3326, 0.0576], ["Si", 0.667, 0.6659, 0.0571], ["Si", 0.8329, 0.9995, 0.0571], ["Si", 0.6664, 0.1661, 0.0572], ["Si", 0.8334, 0.5002, 0.0571], ["Si", 0.9995, 0.8329, 0.0565], ["Si", 0.9997, 0.3332, 0.0568], ["C", 0.1667, 0.5, 0.0714], ["C", 0.3333, 0.8333, 0.0714], ["C", 0.1667, 1.0, 0.0714], ["C", 0.3333, 0.3333, 0.0714], ["C", 0.5, 0.6667, 0.0714], ["C", 0.5, 0.1667, 0.0714], ["C", 0.6667, 0.5, 0.0714], ["C", 0.8333, 0.8333, 0.0714], ["C", 0.6667, 1.0, 0.0714], ["C", 0.8333, 0.3333, 0.0714], ["C", 0.0, 0.6667, 0.0714], ["C", 0.0, 0.1667, 0.0714], ["Si", 0.1667, 0.5, 0.1144], ["Si", 0.3333, 0.8333, 0.1144], ["Si", 0.1667, 1.0, 0.1144], ["Si", 0.3333, 0.3333, 0.1144], ["Si", 0.5, 0.6667, 0.1144], ["Si", 0.5, 0.1667, 0.1144], ["Si", 0.6667, 0.5, 0.1144], ["Si", 0.8333, 0.8333, 0.1144], ["Si", 0.6667, 1.0, 0.1144], ["Si", 0.8333, 0.3333, 0.1144], ["Si", 0.0, 0.6667, 0.1144], ["Si", 0.0, 0.1667, 0.1144], ["C", 0.1667, 0.6667, 0.1287], ["C", 0.3333, 0.0, 0.1287], ["C", 0.1667, 0.1667, 0.1287], ["C", 0.3333, 0.5, 0.1287], ["C", 0.5, 0.8333, 0.1287], ["C", 0.5, 0.3333, 0.1287], ["C", 0.6667, 0.6667, 0.1287], ["C", 0.8333, 0.0, 0.1287], ["C", 0.6667, 0.1667, 0.1287], ["C", 0.8333, 0.5, 0.1287], ["C", 0.0, 0.8333, 0.1287], ["C", 0.0, 0.3333, 0.1287], ["Si", 0.1667, 0.6667, 0.1716], ["Si", 0.3333, 0.0, 0.1716], ["Si", 0.1667, 0.1667, 0.1716], ["Si", 0.3333, 0.5, 0.1716], ["Si", 0.5, 0.8333, 0.1716], ["Si", 0.5, 0.3333, 0.1716], ["Si", 0.6667, 0.6667, 0.1716], ["Si", 0.8333, 0.0, 0.1716], ["Si", 0.6667, 0.1667, 0.1716], ["Si", 0.8333, 0.5, 0.1716], ["Si", 0.0, 0.8333, 0.1716], ["Si", 0.0, 0.3333, 0.1716], ["C", 1.0, 0.5, 0.1857], ["C", 0.1667, 0.8333, 0.1857], ["C", 0.0, 0.0, 0.1857], ["C", 0.1667, 0.3333, 0.1857], ["C", 0.3333, 0.6667, 0.1857], ["C", 0.3333, 0.1667, 0.1857], ["C", 0.5, 0.5, 0.1857], ["C", 0.6667, 0.8333, 0.1857], ["C", 0.5, 1.0, 0.1857], ["C", 0.6667, 0.3333, 0.1857], ["C", 0.8333, 0.6667, 0.1857], ["C", 0.8333, 0.1667, 0.1857], ["Si", 1.0, 0.5, 0.2287], ["Si", 0.1667, 0.8333, 0.2287], ["Si", 0.0, 0.0, 0.2287], ["Si", 0.1667, 0.3333, 0.2287], ["Si", 0.3333, 0.6667, 0.2287], ["Si", 0.3333, 0.1667, 0.2287], ["Si", 0.5, 0.5, 0.2287], ["Si", 0.6667, 0.8333, 0.2287], ["Si", 0.5, 1.0, 0.2287], ["Si", 0.6667, 0.3333, 0.2287], ["Si", 0.8333, 0.6667, 0.2287], ["Si", 0.8333, 0.1667, 0.2287], ["C", 0.1667, 0.6667, 0.2431], ["C", 0.3333, 0.0, 0.2431], ["C", 0.1667, 0.1667, 0.2431], ["C", 0.3333, 0.5, 0.2431], ["C", 0.5, 0.8333, 0.2431], ["C", 0.5, 0.3333, 0.2431], ["C", 0.6667, 0.6667, 0.2431], ["C", 0.8333, 0.0, 0.2431], ["C", 0.6667, 0.1667, 0.2431], ["C", 0.8333, 0.5, 0.2431], ["C", 0.0, 0.8333, 0.2431], ["C", 0.0, 0.3333, 0.2431], ["H", 0.1667, 0.6667, 0.2674], ["H", 0.3333, 0.0, 0.2674], ["H", 0.1667, 0.1667, 0.2674], ["H", 0.3333, 0.5, 0.2674], ["H", 0.5, 0.8333, 0.2674], ["H", 0.5, 0.3333, 0.2674], ["H", 0.6667, 0.6667, 0.2674], ["H", 0.8333, 0.0, 0.2674], ["H", 0.6667, 0.1667, 0.2674], ["H", 0.8333, 0.5, 0.2674], ["H", 0.0, 0.8333, 0.2674], ["H", 0.0, 0.3333, 0.2674], ["O", 0.1742, 0.3438, 0.6606], ["O", 0.335, 0.6708, 0.6592], ["N", 0.0306, 0.8936, 0.906], ["Hf", 0.6189, 0.4378, 0.9313], ["Nd", 0.9473, 0.3794, 0.7015], ["Hf", 0.1786, 0.1679, 0.6894], ["Nd", 0.8066, 0.913, 0.9227], ["O", 0.9197, 0.6769, 0.8491], ["O", 0.0311, 0.2948, 0.9066], ["O", 0.2336, 0.8049, 0.7738], ["O", 0.189, 0.9707, 0.8379], ["N", 0.6858, 0.6685, 0.7986], ["O", 0.6486, 0.3598, 0.7634], ["O", 0.3317, 0.5861, 0.9076], ["N", 0.8069, 0.8781, 0.7213], ["O", 0.1725, 0.8329, 0.962], ["Hf", 0.7522, 0.9346, 0.824], ["Hf", 0.1786, 0.1136, 0.8065], ["O", 0.6649, 0.3261, 0.9637], ["O", 0.3257, 0.655, 0.9624], ["O", 0.4839, 0.5567, 0.855], ["Hf", 0.3634, 0.6131, 0.8277], ["N", 0.4954, 0.4808, 0.9616], ["Hf", 0.0352, 0.5712, 0.8536], ["O", 0.7857, 0.1082, 0.8495], ["Hf", 0.8249, 0.0273, 0.6873], ["Nd", 0.5532, 0.3461, 0.706], ["O", 0.2609, 0.8163, 0.7172], ["Hf", 0.3326, 0.5207, 0.6906], ["O", 0.0015, 0.5281, 0.8077], ["Nd", 0.8681, 0.578, 0.7691], ["O", 0.3508, 0.3156, 0.818], ["O", 0.7825, 0.8202, 0.8597], ["O", 0.6692, 0.3313, 0.662], ["Hf", 0.2665, 0.9785, 0.7471], ["O", 0.9158, 0.3415, 0.759], ["Nd", 0.0323, 0.7668, 0.691], ["O", 0.4691, 0.0456, 0.8668], ["O", 0.1407, 0.4126, 0.8364], ["Hf", 0.9753, 0.0336, 0.7495], ["O", 0.009, 0.1778, 0.7127], ["O", 0.9889, 0.0543, 0.8365], ["Hf", 0.0174, 0.7277, 0.9329], ["O", 0.1845, 0.5179, 0.7205], ["Nd", 0.6752, 0.1276, 0.7599], ["Hf", 0.4028, 0.3478, 0.8636], ["Hf", 0.6608, 0.6946, 0.6899], ["N", 0.6695, 0.8628, 0.6615], ["O", 0.0918, 0.216, 0.7805], ["Hf", 0.6665, 0.2226, 0.8606], ["O", 0.3312, 0.3423, 0.7109], ["O", 0.4944, 0.0064, 0.9628], ["O", 0.4585, 0.0988, 0.7248], ["O", 0.5316, 0.8197, 0.8266], ["Hf", 0.0061, 0.2424, 0.8625], ["O", 0.0099, 0.5346, 0.6598], ["N", 0.6086, 0.3842, 0.8461], ["O", 0.439, 0.3249, 0.9071], ["O", 0.516, 0.8634, 0.7617], ["Nd", 0.3796, 0.8497, 0.8996], ["O", 0.9902, 0.0018, 0.9619], ["Nd", 0.4596, 0.9229, 0.6859], ["N", 0.5077, 0.5229, 0.6641], ["Hf", 0.6629, 0.1387, 0.9372], ["Hf", 0.1334, 0.4877, 0.9296], ["O", 0.833, 0.6491, 0.9599], ["O", 0.217, 0.8597, 0.6571], ["O", 0.8966, 0.3668, 0.8624], ["Hf", 0.0069, 0.8914, 0.8612], ["O", 0.0646, 0.9469, 0.7771], ["O", 0.7065, 0.0962, 0.7089], ["N", 0.6243, 0.9685, 0.9107], ["Hf", 0.5281, 0.2988, 0.8002], ["Hf", 0.3167, 0.6985, 0.7474], ["O", 0.8556, 0.1909, 0.6578], ["O", 0.1649, 0.3482, 0.9615], ["O", 0.3374, 0.1624, 0.9635], ["N", 0.7924, 0.9751, 0.7789], ["O", 0.8254, 0.1549, 0.9622], ["Nd", 0.1927, 0.1725, 0.9294], ["O", 0.8191, 0.6838, 0.6606], ["O", 0.6463, 0.8097, 0.9634], ["O", 0.3311, 0.17, 0.6603], ["Hf", 0.0803, 0.4018, 0.7883], ["O", 0.6715, 0.5941, 0.7288], ["N", 0.1308, 0.0064, 0.7191], ["Nd", 0.3772, 0.9334, 0.8168], ["O", 0.651, 0.6309, 0.913], ["O", 0.2597, 0.7054, 0.8484], ["Hf", 0.696, 0.615, 0.841], ["O", 0.1902, 0.2194, 0.8733], ["O", 0.6125, 0.1717, 0.8132], ["Hf", 0.4907, 0.6372, 0.9384], ["O", 0.0024, 0.0187, 0.6601], ["N", 0.3567, 0.113, 0.7853], ["O", 0.9284, 0.5698, 0.7222], ["O", 0.6758, 0.2897, 0.9061], ["N", 0.0849, 0.6261, 0.9029], ["Hf", 0.6499, 0.7703, 0.7559], ["N", 0.4838, 0.6915, 0.7169], ["O", 0.0083, 0.5139, 0.9618], ["N", 0.2892, 0.5656, 0.7848]]}, "structure_after_r2scan": {"lattice_angstrom": [[9.228, 5.328, 0.0], [-9.228, 5.328, 0.0], [0.0, 0.0, 44.032]], "sites_fractional": [["Si", 0.0008, 0.5057, 0.6237], ["Si", 0.1777, 0.8365, 0.6218], ["Si", 0.0, 0.0013, 0.622], ["Si", 0.1662, 0.3339, 0.6228], ["Si", 0.3281, 0.6612, 0.6224], ["Si", 0.3354, 0.1708, 0.6232], ["Si", 0.5006, 0.5009, 0.6253], ["Si", 0.6664, 0.836, 0.6233], ["Si", 0.5022, 0.004, 0.6127], ["Si", 0.6667, 0.3351, 0.6259], ["Si", 0.8297, 0.6681, 0.6232], ["Si", 0.8403, 0.1716, 0.6218], ["C", 0.1674, 0.6672, 0.6074], ["C", 0.3365, 0.0064, 0.6067], ["C", 0.1673, 0.1675, 0.6084], ["C", 0.3341, 0.499, 0.6085], ["C", 0.4972, 0.8327, 0.6084], ["C", 0.5021, 0.3353, 0.6095], ["C", 0.6652, 0.6688, 0.6085], ["C", 0.8337, 0.0013, 0.6078], ["C", 0.6709, 0.1709, 0.6087], ["C", 0.8315, 0.5011, 0.6095], ["C", 0.0035, 0.8341, 0.6097], ["C", 0.0028, 0.339, 0.6082], ["Si", 0.1658, 0.6655, 0.5652], ["Si", 0.3331, 0.0013, 0.5639], ["Si", 0.167, 0.1674, 0.5655], ["Si", 0.3331, 0.4991, 0.5658], ["Si", 0.4992, 0.8321, 0.5644], ["Si", 0.5007, 0.3347, 0.5663], ["Si", 0.6664, 0.6666, 0.5658], ["Si", 0.8339, 0.9999, 0.5653], ["Si", 0.668, 0.1685, 0.5645], ["Si", 0.8323, 0.5002, 0.5662], ["Si", 0.0001, 0.8326, 0.5659], ["Si", 0.0013, 0.3348, 0.5656], ["C", 0.1667, 0.5, 0.551], ["C", 0.3333, 0.8333, 0.551], ["C", 0.1667, 1.0, 0.551], ["C", 0.3333, 0.3333, 0.551], ["C", 0.5, 0.6667, 0.551], ["C", 0.5, 0.1667, 0.551], ["C", 0.6667, 0.5, 0.551], ["C", 0.8333, 0.8333, 0.551], ["C", 0.6667, 1.0, 0.551], ["C", 0.8333, 0.3333, 0.551], ["C", 0.0, 0.6667, 0.551], ["C", 0.0, 0.1667, 0.551], ["Si", 0.1667, 0.5, 0.508], ["Si", 0.3333, 0.8333, 0.508], ["Si", 0.1667, 1.0, 0.508], ["Si", 0.3333, 0.3333, 0.508], ["Si", 0.5, 0.6667, 0.508], ["Si", 0.5, 0.1667, 0.508], ["Si", 0.6667, 0.5, 0.508], ["Si", 0.8333, 0.8333, 0.508], ["Si", 0.6667, 1.0, 0.508], ["Si", 0.8333, 0.3333, 0.508], ["Si", 0.0, 0.6667, 0.508], ["Si", 0.0, 0.1667, 0.508], ["C", 0.1667, 0.6667, 0.4937], ["C", 0.3333, 0.0, 0.4937], ["C", 0.1667, 0.1667, 0.4937], ["C", 0.3333, 0.5, 0.4937], ["C", 0.5, 0.8333, 0.4937], ["C", 0.5, 0.3333, 0.4937], ["C", 0.6667, 0.6667, 0.4937], ["C", 0.8333, 0.0, 0.4937], ["C", 0.6667, 0.1667, 0.4937], ["C", 0.8333, 0.5, 0.4937], ["C", 0.0, 0.8333, 0.4937], ["C", 0.0, 0.3333, 0.4937], ["Si", 0.1667, 0.6667, 0.4508], ["Si", 0.3333, 0.0, 0.4508], ["Si", 0.1667, 0.1667, 0.4508], ["Si", 0.3333, 0.5, 0.4508], ["Si", 0.5, 0.8333, 0.4508], ["Si", 0.5, 0.3333, 0.4508], ["Si", 0.6667, 0.6667, 0.4508], ["Si", 0.8333, 0.0, 0.4508], ["Si", 0.6667, 0.1667, 0.4508], ["Si", 0.8333, 0.5, 0.4508], ["Si", 0.0, 0.8333, 0.4508], ["Si", 0.0, 0.3333, 0.4508], ["C", 1.0, 0.5, 0.4367], ["C", 0.1667, 0.8333, 0.4367], ["C", 0.0, 0.0, 0.4367], ["C", 0.1667, 0.3333, 0.4367], ["C", 0.3333, 0.6667, 0.4367], ["C", 0.3333, 0.1667, 0.4367], ["C", 0.5, 0.5, 0.4367], ["C", 0.6667, 0.8333, 0.4367], ["C", 0.5, 1.0, 0.4367], ["C", 0.6667, 0.3333, 0.4367], ["C", 0.8333, 0.6667, 0.4367], ["C", 0.8333, 0.1667, 0.4367], ["Si", 1.0, 0.5, 0.3936], ["Si", 0.1667, 0.8333, 0.3936], ["Si", 0.0, 0.0, 0.3936], ["Si", 0.1667, 0.3333, 0.3936], ["Si", 0.3333, 0.6667, 0.3936], ["Si", 0.3333, 0.1667, 0.3936], ["Si", 0.5, 0.5, 0.3936], ["Si", 0.6667, 0.8333, 0.3936], ["Si", 0.5, 1.0, 0.3936], ["Si", 0.6667, 0.3333, 0.3936], ["Si", 0.8333, 0.6667, 0.3936], ["Si", 0.8333, 0.1667, 0.3936], ["C", 0.1667, 0.6667, 0.3793], ["C", 0.3333, 0.0, 0.3793], ["C", 0.1667, 0.1667, 0.3793], ["C", 0.3333, 0.5, 0.3793], ["C", 0.5, 0.8333, 0.3793], ["C", 0.5, 0.3333, 0.3793], ["C", 0.6667, 0.6667, 0.3793], ["C", 0.8333, 0.0, 0.3793], ["C", 0.6667, 0.1667, 0.3793], ["C", 0.8333, 0.5, 0.3793], ["C", 0.0, 0.8333, 0.3793], ["C", 0.0, 0.3333, 0.3793], ["H", 0.1667, 0.6667, 0.355], ["H", 0.3333, 0.0, 0.355], ["H", 0.1667, 0.1667, 0.355], ["H", 0.3333, 0.5, 0.355], ["H", 0.5, 0.8333, 0.355], ["H", 0.5, 0.3333, 0.355], ["H", 0.6667, 0.6667, 0.355], ["H", 0.8333, 0.0, 0.355], ["H", 0.6667, 0.1667, 0.355], ["H", 0.8333, 0.5, 0.355], ["H", 0.0, 0.8333, 0.355], ["H", 0.0, 0.3333, 0.355], ["Si", 0.9998, 0.4987, 0.9994], ["Si", 0.168, 0.8326, 0.9999], ["Si", 0.9958, 0.9961, 0.9988], ["Si", 0.1649, 0.3309, 0.9989], ["Si", 0.3297, 0.6623, 0.0002], ["Si", 0.3364, 0.169, 0.9994], ["Si", 0.4955, 0.4953, 0.0017], ["Si", 0.6635, 0.8271, 0.0016], ["Si", 0.4963, 0.9975, 0.0005], ["Si", 0.6674, 0.3317, 0.0006], ["Si", 0.8335, 0.6647, 0.9992], ["Si", 0.8293, 0.1605, 0.9992], ["C", 0.1653, 0.6651, 0.0141], ["C", 0.3316, 0.9997, 0.0139], ["C", 0.1652, 0.1643, 0.0128], ["C", 0.3288, 0.4967, 0.0149], ["C", 0.4968, 0.8303, 0.0142], ["C", 0.5008, 0.3314, 0.0153], ["C", 0.667, 0.6627, 0.0147], ["C", 0.8312, 0.9965, 0.0142], ["C", 0.6652, 0.1639, 0.0142], ["C", 0.8345, 0.4994, 0.0137], ["C", 0.9997, 0.8316, 0.0135], ["C", 0.9972, 0.3303, 0.0129], ["Si", 0.1664, 0.6662, 0.057], ["Si", 0.3328, 0.0001, 0.057], ["Si", 0.1664, 0.1663, 0.0564], ["Si", 0.3319, 0.4991, 0.0573], ["Si", 0.4991, 0.8326, 0.0571], ["Si", 0.5, 0.3327, 0.0575], ["Si", 0.6673, 0.6658, 0.0573], ["Si", 0.8331, 0.9995, 0.057], ["Si", 0.6664, 0.1661, 0.057], ["Si", 0.8337, 0.5003, 0.0569], ["Si", 0.9998, 0.8331, 0.0567], ["Si", 0.9994, 0.3328, 0.0565], ["C", 0.1667, 0.5, 0.0714], ["C", 0.3333, 0.8333, 0.0714], ["C", 0.1667, 1.0, 0.0714], ["C", 0.3333, 0.3333, 0.0714], ["C", 0.5, 0.6667, 0.0714], ["C", 0.5, 0.1667, 0.0714], ["C", 0.6667, 0.5, 0.0714], ["C", 0.8333, 0.8333, 0.0714], ["C", 0.6667, 1.0, 0.0714], ["C", 0.8333, 0.3333, 0.0714], ["C", 0.0, 0.6667, 0.0714], ["C", 0.0, 0.1667, 0.0714], ["Si", 0.1667, 0.5, 0.1144], ["Si", 0.3333, 0.8333, 0.1144], ["Si", 0.1667, 1.0, 0.1144], ["Si", 0.3333, 0.3333, 0.1144], ["Si", 0.5, 0.6667, 0.1144], ["Si", 0.5, 0.1667, 0.1144], ["Si", 0.6667, 0.5, 0.1144], ["Si", 0.8333, 0.8333, 0.1144], ["Si", 0.6667, 1.0, 0.1144], ["Si", 0.8333, 0.3333, 0.1144], ["Si", 0.0, 0.6667, 0.1144], ["Si", 0.0, 0.1667, 0.1144], ["C", 0.1667, 0.6667, 0.1287], ["C", 0.3333, 0.0, 0.1287], ["C", 0.1667, 0.1667, 0.1287], ["C", 0.3333, 0.5, 0.1287], ["C", 0.5, 0.8333, 0.1287], ["C", 0.5, 0.3333, 0.1287], ["C", 0.6667, 0.6667, 0.1287], ["C", 0.8333, 0.0, 0.1287], ["C", 0.6667, 0.1667, 0.1287], ["C", 0.8333, 0.5, 0.1287], ["C", 0.0, 0.8333, 0.1287], ["C", 0.0, 0.3333, 0.1287], ["Si", 0.1667, 0.6667, 0.1716], ["Si", 0.3333, 0.0, 0.1716], ["Si", 0.1667, 0.1667, 0.1716], ["Si", 0.3333, 0.5, 0.1716], ["Si", 0.5, 0.8333, 0.1716], ["Si", 0.5, 0.3333, 0.1716], ["Si", 0.6667, 0.6667, 0.1716], ["Si", 0.8333, 0.0, 0.1716], ["Si", 0.6667, 0.1667, 0.1716], ["Si", 0.8333, 0.5, 0.1716], ["Si", 0.0, 0.8333, 0.1716], ["Si", 0.0, 0.3333, 0.1716], ["C", 1.0, 0.5, 0.1857], ["C", 0.1667, 0.8333, 0.1857], ["C", 0.0, 0.0, 0.1857], ["C", 0.1667, 0.3333, 0.1857], ["C", 0.3333, 0.6667, 0.1857], ["C", 0.3333, 0.1667, 0.1857], ["C", 0.5, 0.5, 0.1857], ["C", 0.6667, 0.8333, 0.1857], ["C", 0.5, 1.0, 0.1857], ["C", 0.6667, 0.3333, 0.1857], ["C", 0.8333, 0.6667, 0.1857], ["C", 0.8333, 0.1667, 0.1857], ["Si", 1.0, 0.5, 0.2287], ["Si", 0.1667, 0.8333, 0.2287], ["Si", 0.0, 0.0, 0.2287], ["Si", 0.1667, 0.3333, 0.2287], ["Si", 0.3333, 0.6667, 0.2287], ["Si", 0.3333, 0.1667, 0.2287], ["Si", 0.5, 0.5, 0.2287], ["Si", 0.6667, 0.8333, 0.2287], ["Si", 0.5, 1.0, 0.2287], ["Si", 0.6667, 0.3333, 0.2287], ["Si", 0.8333, 0.6667, 0.2287], ["Si", 0.8333, 0.1667, 0.2287], ["C", 0.1667, 0.6667, 0.2431], ["C", 0.3333, 0.0, 0.2431], ["C", 0.1667, 0.1667, 0.2431], ["C", 0.3333, 0.5, 0.2431], ["C", 0.5, 0.8333, 0.2431], ["C", 0.5, 0.3333, 0.2431], ["C", 0.6667, 0.6667, 0.2431], ["C", 0.8333, 0.0, 0.2431], ["C", 0.6667, 0.1667, 0.2431], ["C", 0.8333, 0.5, 0.2431], ["C", 0.0, 0.8333, 0.2431], ["C", 0.0, 0.3333, 0.2431], ["H", 0.1667, 0.6667, 0.2674], ["H", 0.3333, 0.0, 0.2674], ["H", 0.1667, 0.1667, 0.2674], ["H", 0.3333, 0.5, 0.2674], ["H", 0.5, 0.8333, 0.2674], ["H", 0.5, 0.3333, 0.2674], ["H", 0.6667, 0.6667, 0.2674], ["H", 0.8333, 0.0, 0.2674], ["H", 0.6667, 0.1667, 0.2674], ["H", 0.8333, 0.5, 0.2674], ["H", 0.0, 0.8333, 0.2674], ["H", 0.0, 0.3333, 0.2674], ["O", 0.1666, 0.3294, 0.6604], ["O", 0.3292, 0.6552, 0.6593], ["N", 0.027, 0.8609, 0.9058], ["Hf", 0.551, 0.3855, 0.9377], ["Nd", 0.9373, 0.3543, 0.701], ["Hf", 0.1682, 0.143, 0.6895], ["Nd", 0.7984, 0.8226, 0.9243], ["O", 0.9053, 0.6328, 0.8486], ["O", 0.0204, 0.2537, 0.9055], ["O", 0.2039, 0.7613, 0.7721], ["O", 0.1739, 0.92, 0.8357], ["N", 0.6782, 0.6379, 0.7995], ["O", 0.6336, 0.3254, 0.7619], ["O", 0.3071, 0.5384, 0.9077], ["N", 0.7909, 0.8538, 0.7206], ["O", 0.1708, 0.8272, 0.9622], ["Hf", 0.7378, 0.8882, 0.8236], ["Hf", 0.1628, 0.0659, 0.8057], ["O", 0.6719, 0.3363, 0.9635], ["O", 0.3235, 0.6499, 0.9625], ["O", 0.4664, 0.5099, 0.8545], ["Hf", 0.3512, 0.5674, 0.8257], ["N", 0.4834, 0.4902, 0.9637], ["Hf", 0.0179, 0.5255, 0.8515], ["O", 0.7709, 0.0604, 0.8498], ["Hf", 0.8163, 0.0083, 0.6868], ["Nd", 0.5384, 0.3203, 0.7059], ["O", 0.2477, 0.7838, 0.7159], ["Hf", 0.3233, 0.497, 0.6897], ["O", 0.9774, 0.4822, 0.8055], ["Nd", 0.852, 0.5439, 0.7685], ["O", 0.3336, 0.2673, 0.8173], ["O", 0.7709, 0.7762, 0.861], ["O", 0.6646, 0.3207, 0.6625], ["Hf", 0.251, 0.9433, 0.7452], ["O", 0.9, 0.3003, 0.7564], ["Nd", 0.0269, 0.7347, 0.69], ["O", 0.452, 0.9926, 0.8614], ["O", 0.1228, 0.3709, 0.8344], ["Hf", 0.9611, 0.0036, 0.749], ["O", 0.9998, 0.1534, 0.7127], ["O", 0.9727, 0.0061, 0.8353], ["Hf", 0.0214, 0.696, 0.9346], ["O", 0.1708, 0.4882, 0.7192], ["Nd", 0.6608, 0.0964, 0.7581], ["Hf", 0.3875, 0.3011, 0.8627], ["Hf", 0.6556, 0.6742, 0.6893], ["N", 0.6572, 0.8449, 0.6617], ["O", 0.0765, 0.1761, 0.7809], ["Hf", 0.6507, 0.1732, 0.8587], ["O", 0.3219, 0.3198, 0.7109], ["O", 0.4912, 0.9973, 0.9632], ["O", 0.4441, 0.0708, 0.7227], ["O", 0.5153, 0.7753, 0.826], ["Hf", 0.9917, 0.199, 0.8612], ["O", 0.0053, 0.5217, 0.6603], ["N", 0.5928, 0.3378, 0.8455], ["O", 0.4066, 0.2653, 0.9059], ["O", 0.4924, 0.8371, 0.7629], ["Nd", 0.3487, 0.7915, 0.8903], ["O", 0.9857, 0.989, 0.9616], ["Nd", 0.4504, 0.8887, 0.6873], ["N", 0.501, 0.5036, 0.6641], ["Hf", 0.6458, 0.0472, 0.9346], ["Hf", 0.1134, 0.4465, 0.9283], ["O", 0.8466, 0.6679, 0.9607], ["O", 0.2191, 0.8517, 0.6574], ["O", 0.8812, 0.3239, 0.8618], ["Hf", 0.9965, 0.8493, 0.8607], ["O", 0.0476, 0.9084, 0.7746], ["O", 0.6934, 0.0737, 0.7073], ["N", 0.5739, 0.8496, 0.9121], ["Hf", 0.5133, 0.2552, 0.799], ["Hf", 0.2982, 0.665, 0.747], ["O", 0.8524, 0.1798, 0.6583], ["O", 0.1569, 0.3296, 0.9611], ["O", 0.3518, 0.1867, 0.9623], ["N", 0.774, 0.9397, 0.7785], ["O", 0.8165, 0.145, 0.9619], ["Nd", 0.1675, 0.1392, 0.9282], ["O", 0.8195, 0.6759, 0.6606], ["O", 0.6532, 0.8113, 0.9647], ["O", 0.3277, 0.1604, 0.6602], ["Hf", 0.0648, 0.3624, 0.7861], ["O", 0.6518, 0.5685, 0.7286], ["N", 0.1159, 0.9745, 0.7172], ["Nd", 0.3673, 0.8887, 0.8126], ["O", 0.6289, 0.579, 0.914], ["O", 0.2429, 0.6601, 0.8444], ["Hf", 0.6832, 0.5728, 0.8416], ["O", 0.1705, 0.1739, 0.872], ["O", 0.5985, 0.1271, 0.8099], ["Hf", 0.4769, 0.6421, 0.9359], ["O", 0.9949, 0.008, 0.6595], ["N", 0.3423, 0.0704, 0.7838], ["O", 0.9112, 0.5405, 0.7213], ["O", 0.647, 0.1801, 0.904], ["N", 0.0792, 0.595, 0.9008], ["Hf", 0.6333, 0.7411, 0.7553], ["N", 0.4713, 0.6753, 0.716], ["O", 0.0095, 0.5104, 0.9613], ["N", 0.2751, 0.5256, 0.783]]}, "definitions": "The barrier for holes is the channel's valence edge less the insulator's, and that for electrons is the insulator's conduction edge less the channel's. By our own rule, the glass's valence edge passes over one filled level for every 20 anions, which in oxides usually puts it 0.2 to 0.7 eV under the highest, and with nitrogen can put it further. Its conduction edge passes over up to as many empty levels that are spread over fewer than ten atoms.", "run_times": ["r²SCAN and HSE06 on the channel's crystal in our DFT code (8 atoms): 8 s on 16 vCPUs (Intel Xeon).", "melt, quench and vibrations of the glass with PET-MAD, 6 runs (99 atoms): 1,152 to 2,224 s each on 4 vCPUs (AMD EPYC, Intel Xeon).", "r²SCAN relaxation of the glass in our DFT code, 6 runs (99 atoms): 257 to 959 s each on 16 vCPUs (Intel Xeon).", "levels of the glass in our DFT code, once with HSE06 and twice with dielectric-dependent PBE0, 6 runs (99 atoms): 677 to 1,333 s each on 16 vCPUs (Intel Xeon).", "melt and quench of the insulator on the channel with PET-MAD, 10 runs (270 atoms): 769 to 2,527 s each on 16 vCPUs (AMD EPYC, Intel Xeon).", "r²SCAN relaxation of the stack in our DFT code, 10 runs (366 atoms): 341 to 886 s each on 16 vCPUs (Intel Xeon)."]}